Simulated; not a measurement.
{"material": "amorphous As₁₇Ge₁₄Se₅₇Te₁₂", "nominal_atomic_percent": {"As": 17.0, "Ge": 14.0, "Se": 57.0, "Te": 12.0}, "how_its_cells_were_made": "A learned potential (a NEP) cooled 6 melts of about 100 atoms (starting temperature 1200 K) at 0.7 K/ps, under 0.3 GPa, and another, PET-MAD, annealed them. VASP, in r²SCAN+rVV10 without spin, then relaxed each glass's atoms and volume at 0 K. The melts were cooled under a load, which was chosen to bring six trial glasses near their measured densities. So fast a quench leaves more disorder than a real glass has, and the composition may really crystallise or unmix.", "cell": "Number 3 of 6. One cell's values scatter about the glass's.", "atoms_in_the_cell": {"As": 16, "Ge": 14, "Se": 56, "Te": 12}, "structure": {"method": "A learned potential's quench, last relaxed in r²SCAN+rVV10 by our DFT code.", "cubic_cell_side_angstrom": 14.345, "positions_angstrom": {"As": [[1.38, 8.7, 5.27], [9.7, 4.17, 7.48], [13.61, 2.38, 12.66], [8.69, 10.15, 3.81], [0.28, 2.11, 9.32], [6.97, 13.39, 3.21], [5.24, 6.62, 4.35], [12.78, 10.79, 13.79], [9.8, 12.5, 6.23], [5.91, 8.15, 12.1], [8.24, 5.26, 3.62], [0.23, 12.14, 1.99], [4.31, 2.97, 4.58], [12.31, 7.15, 6.3], [3.64, 9.7, 0.94], [9.86, 3.54, 0.63]], "Ge": [[6.93, 1.44, 12.03], [1.57, 3.11, 2.55], [10.52, 6.9, 9.53], [11.35, 6.2, 2.7], [0.77, 12.03, 5.25], [10.45, 1.26, 12.73], [3.43, 6.27, 10.71], [8.46, 1.47, 5.46], [12.07, 9.82, 10.62], [6.27, 4.47, 12.3], [6.33, 11.23, 13.78], [11.69, 1.51, 7.45], [2.04, 7.35, 13.89], [1.75, 0.91, 0.46]], "Se": [[8.75, 14.3, 11.74], [10.82, 1.53, 5.21], [10.39, 1.16, 0.74], [9.17, 6.76, 1.96], [11.33, 5.35, 4.96], [7.15, 9.53, 0.86], [10.71, 6.93, 11.91], [12.85, 7.9, 11.8], [12.43, 0.49, 11.7], [14.03, 10.15, 6.21], [14.01, 10.65, 9.55], [0.74, 11.26, 11.59], [2.66, 11.17, 4.19], [8.6, 10.41, 6.25], [7.76, 13.79, 6.49], [7.57, 6.41, 12.66], [1.99, 2.34, 4.74], [6.73, 2.81, 13.98], [0.59, 5.55, 14.31], [13.88, 3.86, 10.78], [2.35, 13.17, 1.39], [13.73, 13.36, 3.89], [6.06, 5.21, 2.55], [12.53, 13.69, 8.01], [13.14, 13.05, 0.29], [0.27, 6.56, 5.92], [4.09, 10.73, 13.14], [4.14, 5.01, 5.84], [1.28, 9.32, 0.67], [14.2, 1.77, 1.59], [13.69, 2.76, 7.18], [4.16, 7.35, 0.58], [3.9, 4.69, 12.41], [1.46, 1.32, 12.46], [7.47, 6.88, 5.26], [1.69, 13.56, 6.88], [12.01, 4.25, 1.51], [8.54, 5.8, 8.83], [5.07, 14.29, 11.88], [2.24, 5.52, 8.8], [2.02, 7.96, 11.62], [10.12, 2.32, 9.02], [3.12, 11.16, 9.16], [7.66, 1.4, 3.22], [7.58, 3.41, 6.5], [5.33, 7.42, 9.86], [10.5, 9.22, 8.95], [3.4, 2.52, 1.14], [12.36, 5.88, 8.39], [10.33, 3.61, 12.56], [11.13, 11.4, 12.14], [5.0, 1.43, 6.37], [10.53, 12.6, 8.56], [6.86, 3.16, 10.4], [2.97, 8.34, 7.1], [9.16, 12.39, 3.01]], "Te": [[3.86, 13.53, 5.55], [5.22, 9.39, 6.53], [7.55, 10.21, 11.64], [0.87, 5.61, 2.51], [12.84, 8.31, 2.67], [2.71, 3.03, 8.86], [2.17, 13.17, 10.62], [5.2, 11.98, 8.06], [6.21, 13.57, 0.63], [4.73, 0.4, 9.38], [6.11, 10.05, 3.17], [11.06, 9.86, 1.28]]}}, "density": {"method": "The volume that VASP's r²SCAN+rVV10 gave after the learned potential's quench.", "known_error": "It was about 4% under the measured density in 32 chalcogenide glasses and films.", "g_per_cm3": 4.6}, "thermal_conductivity": {"method": "Calculated by the harmonic theory of Allen and Feldman, in r²SCAN+rVV10 without spin, by our plane-wave PAW DFT code. That relaxed the cell's atoms again at its volume, to 0.003 eV/Å, and found its force constants by perturbation theory, at 300 eV and Γ. They were interpolated to 4×4×4 wavevectors, with the long-ranged forces of the Born charges. A mode's diffusivity sums its couplings to the others by the heat flux, and we gave that sum's delta function a Gaussian's standard deviation of 0.37 meV, which is four spacings of the lower half of the modes. The modes have Bose–Einstein statistics, and the structure is frozen at every temperature. Anharmonicity, the long free paths of sound waves, any electrons' heat and a film's interfaces are left out.", "known_error": "It usually reads low, and it failed its check on changes. For about 35 chalcogenide glasses and films at room temperature, it gave a median of about 0.75 of the measured value, and 0.6 to 1.15 for eight in ten. Most bulk selenides read about 0.7, as did Ge₂Sb₂Te₅, the best-measured film, while one laboratory's films and two Te-rich glasses mostly read high. It followed the changes among bulk Ge–Ga–Se glasses, but among like tellurides it did worse than assuming none. Other temperatures are unchecked, and many such glasses soften or crystallise below 600 K.", "at_300_k_w_per_m_k": 0.153, "along_x_y_and_z_at_300_k_w_per_m_k": [0.14, 0.167, 0.151], "by_temperature_w_per_m_k": {"100 K": 0.139, "150 K": 0.147, "200 K": 0.15, "250 K": 0.152, "300 K": 0.153, "400 K": 0.154, "500 K": 0.154, "600 K": 0.155}}, "dielectric_response": {"method": "Perturbation theory in r²SCAN+rVV10 by our DFT code, on one shifted k-point, with the ions' part from the harmonic modes at Γ. One soft mode can dominate that part in a cell.", "known_error": "These weren't checked against measurements, and defect levels in a quenched cell's gap can inflate them. In 99 chalcogenide cells the electronic constant was a median 6% above that of a method in VASP, and the static one 9%. In this cell, the program warned that the k-points may be too few for this response.", "electronic_dielectric_constant": 8.97, "static_dielectric_constant": 13.6, "mean_born_charges_e": {"As": 1.87, "Ge": 2.5, "Se": -1.2, "Te": 0.18}}, "run_times": ["r²SCAN+rVV10 relaxation, perturbation theory with a field and Allen–Feldman sums in our DFT code (98 atoms): 1,193 s on 16 vCPUs (AMD EPYC)."]}